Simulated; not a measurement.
{"formula": "NiTiO3", "space_group": "R3c", "property": "band gap and magnetic moments under pressure", "method": {"name": "r²SCAN+U (U = 2.4 eV on Ni and 1.4 eV on Ti), from cells of slightly less and more volume with the shape and atoms relaxed, at 0 K", "program": "our DFT code", "known_error": "In our tests of r²SCAN on nine mostly stiff crystals without moments, the gap's dE/d ln V was on average 1.0 eV from the measured one and its dE/dP 7 meV per GPa, though a soft crystal's error per GPa can be many times that, and those tests say nothing of a magnet's slopes."}, "notes": ["The remaining notes are on the crystal's structure and ground state.", "In our tests on oxides of divalent Mn or Ni, the gap in r²SCAN with a U was mostly too narrow, by up to 1.8 eV.", "r²SCAN+U can choose the wrong magnetic order, or give one to a crystal that really has none."], "caution": "The crystal's structure or ground state is in some doubt; see the notes after the results.", "values": {"gap_slope_with_pressure_meV_per_GPa": -10.8, "gap_slope_with_log_volume_eV": 2.13, "least_direct_gap_slope_with_log_volume_eV": 1.93, "log_moment_slope_with_log_volume": 0.09, "hydrostatic_bulk_modulus_GPa": 198}, "structure": {"cell": {"a": 5.035, "c": 13.815}, "sites": [["Ni", "6a", 0, 0, 0], ["Ti", "6a", 0, 0, 0.2076], ["O", "18b", 0.0374, 0.3465, 0.2683]], "relaxed_in": "r²SCAN+U (U = 2.4 eV on Ni and 1.4 eV on Ti)", "starting_structure": "a calculated one from the Alexandria database"}, "ground_state": {"method": "r²SCAN+U", "program": "our DFT code", "energy_above_hull_meV_per_atom": 10, "band_gap_eV": 3.07, "magnetic_order": "antiferromagnetic"}, "repeats": [{"of": "a calculation under pressure", "report": ["This is VASP's calculation of the response to pressure, in r²SCAN+U, after the crystal was relaxed again.", "Under pressure: with 2% less and more volume (steps of 0.02 in ln V), and the shape and atoms relaxed, in the same magnetic order, the pressure changes by +4.23 and −3.82 GPa, which is a bulk modulus of 201 GPa.", "The r²SCAN+U gap changes by −40 meV when squeezed and by +43 meV when stretched, so dE/d ln V is 2.07 eV and dE/dP is −10.3 meV per GPa.", "The least direct gap changes by −36 meV when squeezed and by +39 meV when stretched, so its dE/d ln V is 1.87 eV and its dE/dP is −9.3 meV per GPa.", "The integral of the spin density's size, which is 0.39 μB per atom, changes by −0.17% when squeezed and by +0.16% when stretched, so d ln m/d ln V is 0.08.", "To allow for noise, this repeat takes a kink 1.5 times as large as a first run would. It may leave a strained cell's shape less fully relaxed, and doesn't refine its search for the band edges."], "run_times": {"this_calculation": ["The learned potential PET-OMat, finite-difference Hessian to precondition DFT's relaxation, 4 runs (10 atoms): 8 to 12 s each on 4 vCPUs (AMD EPYC), summing to 36 s."]}}], "notes_on_the_results": {"notes": ["With 2% less and more volume (steps of 0.02 in ln V), and the shape and atoms relaxed, in the same magnetic order, the pressure changes by +4.17 and −3.75 GPa, which is a bulk modulus of 198 GPa. Each 1% of volume changes a by 0.30% and c by 0.40%.", "The r²SCAN+U gap changes by −41 meV when squeezed and by +44 meV when stretched, so dE/d ln V is 2.13 eV and dE/dP is −10.8 meV per GPa.", "The least direct gap changes by −37 meV when squeezed and by +40 meV when stretched, so its dE/d ln V is 1.93 eV and its dE/dP is −9.7 meV per GPa.", "The integral of the spin density's size, which is 0.39 μB per atom, changes by −0.18% when squeezed and by +0.16% when stretched, so d ln m/d ln V is 0.09.", "The remaining notes are on the crystal's structure and ground state.", "The crystal lies 10 meV per atom above another structure of this formula, a measured one (COD 9007389) in space group R-3."]}, "run_times": {"this_property": ["Our DFT code, r²SCAN+U relaxation in a fixed cell, 5 runs (10 atoms, 432 k-points, spin-polarised): from 16 s (3 steps) to 28 s (4 steps) on 16 vCPUs (AMD EPYC), summing to 1.8 min.", "Our DFT code, r²SCAN+U single point with band energies, 3 runs (10 atoms, 432 k-points, spin-polarised): from 10 s (bands at 44 k-points) to 22 s (bands at 46 k-points) on 16 vCPUs, summing to 53 s.", "Together these used 43 vCPU-minutes."]}}